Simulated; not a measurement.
{"series": "The size of Ti on a site of Ta in metals", "what_changes": "the host", "about": "These values are gathered from the members' own records, and the series may have further members that aren't given here. A pair of members is compared in the methods that have both. The methods disagree on it if two put it in opposite orders, each by more than any stated margin, and it's otherwise too close to tell if one is within that margin. Signs are counted likewise. A percentage is null where the mean size is within the margin. Agreement between methods doesn't show that they're right.", "quantities": [{"quantity": "the relaxation volume, in Å³", "methods_and_checks": ["Plane-wave PAW DFT, from supercells' stresses, with each method on its own lattice. On about 4×4×4 k-points the main method (PBEsol, or RPBE in Fe, Co and Ni) missed 63 measured volumes of solutes and vacancies in elemental metals by just over 25% of their mean size on average, with every clear sign right, which narrowly fails a mark that was set beforehand. It was worst in iron and for both vacancies that were checked, whose contractions came out about twice the measured ones. No compound was checked. The series' departures from straight lines depend on the k-mesh, and are unsure."], "members": [{"member": "WC-type TaN", "PBEsol": -1.8, "r²SCAN": -1.6, "RPBE": -1.7}, {"member": "rock-salt TaC", "PBEsol": -1.8, "r²SCAN": -1.7, "RPBE": -1.7}], "agreement": {"margin": 0.7, "all methods": {"on_each_member's_sign": {"agree": 2, "disagree": 0}, "on_each_pair's_order": {"agree": 0, "disagree": 0, "too_close_to_tell": 1}}, "r²SCAN against PBEsol": {"on_each_member's_sign": {"agree": 2, "disagree": 0}, "on_each_pair's_order": {"agree": 0, "disagree": 0, "too_close_to_tell": 1}, "mean_difference": 0.15, "mean_absolute_difference_as_percent_of_the_mean_size": 8.3, "mean_absolute_difference_in_changes_between_members_as_percent_of_their_mean_size": null}, "RPBE against PBEsol": {"on_each_member's_sign": {"agree": 2, "disagree": 0}, "on_each_pair's_order": {"agree": 0, "disagree": 0, "too_close_to_tell": 1}, "mean_difference": 0.1, "mean_absolute_difference_as_percent_of_the_mean_size": 5.6, "mean_absolute_difference_in_changes_between_members_as_percent_of_their_mean_size": null}}}]}